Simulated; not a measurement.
{"formula": "La2FePt3Ge4", "space_group": "P-4m2", "property": "orbital make-up of the electronic states", "method": {"name": "r²SCAN, with Löwdin's projections of the states", "program": "our DFT code", "known_error": "In our tests on 61 crystals, our DFT code and VASP agreed within 0.05 eV on a centre and 1 point on a share nine times in ten, but another choice of orbitals often changes a share by 10 to 60% of itself, and typically moves a centre by 0.1 eV, or by 0.3 for an early metal's d and 0.7 for a metal's p."}, "notes": ["Our DFT code projects the states on free atoms' orbitals, made orthogonal by Löwdin's method, and our own script averages over energy, so counts and shares are approximate.", "A shell's centre is the mean energy of the middle 80% of its filled states, over all its element's atoms, and its marks are the means around their 10% and 90% points. Its count includes its share of the bonds, so a formally empty shell has one too.", "Energies are from the Fermi level, and states are counted down to −12 eV, or −17 for La 5d, Ge 4s and Ge 4p. A shell may have gaps between its marks, so its centre is a mean and needn't be a level. Weight in a distant band can pull a mark far out, and the centre too.", "Densities of states are of both spins, and are converged to about 5%, except beside narrow peaks and in dips. Those at the Fermi level are averaged over about 0.1 eV, so beside a steep edge they take in its tail.", "The rest of the states lies in shells that aren't named, such as most elements' outer s, or in no orbital, as between the atoms. Most metals' empty p shells aren't projected on, so their neighbours' counts and shares take in part of that weight.", "The d shell of La is wide enough to take in part of the neighbours' states, so its weight in the filled states and at the Fermi level can be too high.", "The f shell of La is empty in the free atom, so its count is mixed in from other states, and its weight in the filled states and at the Fermi level depends much on the projection.", "These states are calculated without spin–orbit coupling, which would split Pt 5d.", "The remaining notes are on the crystal's structure and ground state.", "r²SCAN puts the magnetic metals Cr, Fe and Co too low in energy beside many of their compounds, so one that has been made can seem unstable, most of all where that element is among its competing phases.", "r²SCAN can give a metal moments that are too large, or that the real one lacks, and can choose the wrong order."], "values": {"filled_shells": {"La 5d": {"electrons_per_atom": 2.1, "centre_eV": -2.8, "lower_mark_eV": -8.1, "upper_mark_eV": -0.4}, "La 4f": {"electrons_per_atom": 0.2, "centre_eV": -1.95, "lower_mark_eV": -5.5, "upper_mark_eV": -0.2}, "Fe 3d": {"electrons_per_atom": 6.7, "centre_eV": -2.72, "lower_mark_eV": -4.4, "upper_mark_eV": -0.5}, "Pt 5d": {"electrons_per_atom": 8.9, "centre_eV": -3.96, "lower_mark_eV": -5.8, "upper_mark_eV": -2.0}, "Ge 4s": {"electrons_per_atom": 1.4, "centre_eV": -9.06, "lower_mark_eV": -10.9, "upper_mark_eV": -2.9}, "Ge 4p": {"electrons_per_atom": 2.9, "centre_eV": -3.52, "lower_mark_eV": -6.4, "upper_mark_eV": -0.7}}, "states_at_the_fermi_level_per_eV_per_atom": 0.44, "mean_states_per_eV_per_atom_in_ranges_from_the_fermi_level": {"−1.5 to 0 eV": 0.62, "−0.3 to 0 eV": 0.55, "0 to 0.3 eV": 0.48, "0 to 1.5 eV": 0.43}, "shares_at_the_fermi_level_percent": {"Ge 4p": 27, "La 5d": 24, "Fe 3d": 19, "Pt 5d": 16, "Ge 4s": 4, "La 4f": 4, "the rest": 7}, "states_at_the_fermi_level_per_eV_per_atom_of_its_element": {"La 5d": 0.51, "La 4f": 0.077, "Fe 3d": 0.84, "Pt 5d": 0.23, "Ge 4s": 0.046, "Ge 4p": 0.29}}, "structure": {"cell": {"a": 4.346, "c": 10.192}, "sites": [["La", "2g", 0, 0.5, 0.2519], ["Fe", "1a", 0, 0, 0], ["Pt", "1b", 0.5, 0.5, 0], ["Pt", "2g", 0, 0.5, 0.6241], ["Ge", "1c", 0.5, 0.5, 0.5], ["Ge", "1d", 0, 0, 0.5], ["Ge", "2g", 0, 0.5, 0.8724]], "relaxed_in": "r²SCAN", "starting_structure": "a calculated one from the Alexandria database"}, "ground_state": {"method": "r²SCAN", "program": "our DFT code", "energy_above_hull_meV_per_atom": 28, "magnetic_order": "antiferromagnetic"}, "notes_on_the_results": {"notes": ["Within 1.5 eV of the Fermi level the density of states, per eV and atom and averaged over about 0.1 eV, is highest (0.84) at −1.00 eV. It stays above half of that from −2.43 to +0.72 eV, which reaches beyond those 1.5 eV. Within 1.5 eV of the Fermi level it is lowest (0.31) at +0.85 eV."]}, "run_times": {"this_property": ["Our DFT code, r²SCAN single point with density of states (20 atoms, 144 k-points, 847-point k-mesh for the density of states, spin-polarised): 5.1 min on 16 vCPUs (AMD EPYC)."]}}